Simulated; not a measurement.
{"formula": "Pd2InSb", "space_group": "P2_1/c", "property": "plasma frequency and Fermi velocity", "method": {"name": "r²SCAN", "program": "The DFT code and BoltzTraP2 26.3.1", "known_error": "In our tests on 28 metals, its plasma frequencies missed the measured ones by 13% in the median and were mostly too high, most of all in the magnets Fe and FeSn, at 1.7 and 2.6 times the measured."}, "notes": ["BoltzTraP2 interpolated the bands from 10803 irreducible k-points. The sums over the Fermi surface are at 300 K, without spin–orbit coupling. The plasma frequency is Drude's, unscreened. All electrons are taken to have one mean free path λ, which isn't calculated. Correlations that make electrons heavier are left out."], "values": {"plasma_frequency_eV": 4.21, "rms_fermi_velocity_1e5_m_per_s": 7.31, "resistivity_times_mean_free_path_1e-16_ohm_m2": 21.0, "lowest_plasma_frequency_eV": 3.9, "highest_plasma_frequency_eV": 4.43, "resistivity_times_mean_free_path_along_best_axis_1e-16_ohm_m2": 19.1, "resistivity_times_mean_free_path_along_worst_axis_1e-16_ohm_m2": 23.8}, "structure": {"cell": {"a": 7.891, "b": 6.453, "c": 6.148, "beta": 90.16}, "sites": [["Pd", "4e", 0.1131, 0.1936, 0.4904], ["Pd", "4e", 0.3692, 0.6878, 0.0089], ["In", "4e", 0.3771, 0.1029, 0.1956], ["Sb", "4e", 0.1346, 0.5809, 0.3094]], "relaxed_in": "r²SCAN", "starting_structure": "a calculated one from the Alexandria database"}, "ground_state": {"method": "r²SCAN", "program": "dft", "energy_above_hull_meV_per_atom": 6, "magnetic_order": "none"}, "notes_on_the_results": {"notes": ["The plasma frequency is 4.43 eV at 23° from [10−1], 4.29 at 9° from [101] and 3.90 along b, with a root mean square of 4.21. On their own k-mesh, these sums have 0.25 states per eV and atom at the Fermi level.", "The resistivity times λ is 19.1 × 10⁻¹⁶ Ω m² at 20° from c, 20.6 at 17° from [101] and 23.8 along b, with a harmonic mean of 21.0."]}, "run_times": {"this_property": ["r²SCAN single point with band energies, 28 runs (16 atoms, 150 k-points): from 23 s (bands at 74 k-points) to 98 s (bands at 831 k-points) on 16 vCPUs (AMD EPYC), summing to 25 min.", "BoltzTraP2, band interpolation and Boltzmann transport, 4 runs (16 atoms): from 4 s (6 bands, 74 irreducible k-points) to 10 s (7 bands, 1,358 irreducible k-points) on 4 vCPUs (Intel Xeon), summing to 27 s.", "BoltzTraP2, band interpolation and Boltzmann transport, 2 runs (16 atoms, 7 bands): 37 s (3,801 irreducible k-points) and 5.1 min (10,803 irreducible k-points) on 32 vCPUs (Intel Xeon).", "Together these used 9.7 vCPU-hours."]}}